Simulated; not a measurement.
{"formula": "Ag2AlCr2S6", "space_group": "C2/m", "property": "lattice thermal conductivity", "of": {"temperature_K": 600}, "method": {"name": "the phonons' Boltzmann equation with three-phonon, four-phonon and isotope scattering but none by electrons or spins, and wave-like tunnelling between branches, on forces from r²SCAN", "program": "The DFT code, phono3py 4.13 and FourPhonon 1.3, with our own scripts for the force constants", "known_error": "In our tests near 300 K, some in PBEsol, crystals that were too anharmonic for this method or had imaginary modes came out at 0.3 to 4 times the measured value."}, "notes": ["The crystal is taken as perfectly ordered, and any mixing of its elements on one kind of site, as in a solid solution, would usually lower the conductivity, and greatly if their masses differ widely.", "The forces are those of the antiferromagnetic state that was calculated, at 0 K. Heat that the spins carry is left out, and so is their scattering of phonons. That scattering would lower the lattice's part, above all where the spins are disordered. In r²SCAN the crystal has no gap, or one of under 0.1 eV. Heat that electrons carry, which is most of a good metal's, is left out, and so is their scattering of phonons. In our test, InAs, InSb and black phosphorus, whose calculated gaps are under 0.1 eV, came within 13% of their measured conductivities. Cu, TiC and θ-TaN came within 15% of the lattice's part in published calculations that have that scattering, but W was 4 times as high. Al was about 2 to 3.5 times as high as published even without it. TiN, HfN, TaC and NbC, which were checked for their high values, were 4 to 9 times as high as published lattice parts.", "An element's sites are numbered in the order in which the structure lists them.", "The supercells' electrons are smeared by 0.2 eV, which weakens any anomaly that comes from the Fermi surface.", "Wavevectors q are in the reciprocal axes of the conventional cell.", "The remaining notes are on the crystal's structure and ground state.", "r²SCAN can give a metal moments that are too large, or that the real one lacks, and can choose the wrong order."], "caution": "Some of these results are doubtful; see the notes after them.", "structure": {"cell": {"a": 6.083, "b": 10.142, "c": 7.535, "beta": 105.76}, "sites": [["Ag", "4g", 0, 0.1671, 0], ["Al", "2c", 0, 0, 0.5], ["Cr", "4h", 0, 0.3496, 0.5], ["S", "4i", 0.3915, 0, 0.6934], ["S", "8j", 0.1083, 0.1694, 0.3251]], "relaxed_in": "r²SCAN", "starting_structure": "a calculated one from the Alexandria database"}, "values": {"conductivity_W_per_m_K": null}, "ground_state": {"method": "r²SCAN", "program": "dft", "energy_above_hull_meV_per_atom": 87, "magnetic_order": "antiferromagnetic", "kind_of_order_is_decided_in_this_method": false}, "notes_on_the_results": {"notes": ["The conductivity isn't settled, since at 600 K the calculated widths of its phonons are on average 9.1% of their frequencies, and we trust this perturbation theory only up to 8%. Without four-phonon scattering, whose calculated rates are unsure once they are so high, the mean width would be 2.4%. The fitted force constants give no imaginary phonon.", "The solution itself came to 2.65 W/(m K), as a mean over directions. That and the figures below may be far off, and count as no values. In our tests, crystals that were too anharmonic mostly came out at 0.4 to 0.9 times their measured conductivities, but CuI at 4 times. The force constants were fitted to the forces in 64 randomly displaced supercells, without the long-range forces of Born charges, which need a gap.", "By direction, the solution came to 2.71 W/(m K) along a, 2.15 along b and 2.97 along c, and its principal values are 2.15, 2.65 and 3.14. The lowest lies along b.", "The heat capacity is 1.98 MJ/(m³ K). In displacements as large as classical thermal motion's, the cubic forces are 26% of the harmonic ones. The strongest bonds set that figure, which says little of a loosely held atom. Over all the modes, most of which carry little heat, the phonons' widths are on average 9.1% of their frequencies, and would be 2.4% without four-phonon scattering. Four-phonon collisions make 22% of the scattering of those that carry the heat.", "Half of the heat is carried by phonons below 78 cm⁻¹, and nine tenths below 168, in a spectrum that reaches 420. Half is carried by free paths of over 9.5 nm, in modes that hold 2.0% of the heat capacity. Half is carried by phonons that are faster than 3.1 km/s, and half by those that live longer than 2.8 ps. These medians follow whichever modes still carry the heat, so more scattering can raise them.", "By frequency, in steps of 20 cm⁻¹ from zero, the shares of the heat are 18, 7, 10, 16, 16, 11, 5, 5, 4 and 3%, with 5% above 200. By branch, counted from the lowest at each wavevector, the first 6 carry 19, 6, 0, 1, 24 and 15%, and the other 27 together 35%.", "These are the 8 modes with the largest shares of the heat on this mesh of 630 wavevectors, each with its number of equivalent wavevectors, its frequency, speed and lifetime, and their joint share: branch 1 at q = (1/9, 1/5, 0), ×4, 14 cm⁻¹, 4.8 km/s, 40 ps, 7.1%; branch 1 at q = (1/9, 0, 0), ×2, 11 cm⁻¹, 5.6 km/s, 31 ps, 4.2%; branch 2 at q = (1/9, 0, 0), ×2, 19 cm⁻¹, 2.7 km/s, 72 ps, 2.3%; branch 1 at q = (0, 1/5, 1/7), ×4, 21 cm⁻¹, 2.7 km/s, 27 ps, 1.6%; branch 2 at q = (0, 1/5, 0), ×2, 19 cm⁻¹, 2.6 km/s, 38 ps, 1.2%; branch 1 at q = (1/9, 0, −1/7), ×2, 18 cm⁻¹, 2.8 km/s, 35 ps, 1.2%; branch 5 at q = (1/9, 2/5, 1/7), ×4, 55 cm⁻¹, 5.1 km/s, 7.1 ps, 1.1%; branch 5 at q = (0, 0, 1/7), ×2, 42 cm⁻¹, 6.1 km/s, 5.9 ps, 1.0%. The modes nearest Γ also stand for the longer waves that the mesh misses, so their shares, and those of the lowest frequencies, depend on the mesh. The four-phonon rates are sampled at random, so the lifetime and share of a mode that is scattered mostly that way can be far off.", "It would be 70% higher without four-phonon scattering, the same with one isotope of each element, and 1% lower by relaxation times, which treat every collision as resisting the flow. The rise without four-phonon scattering is more than those collisions' share suggests, partly since it rests on modes with little other scattering, which are sampled coarsely. Tunnelling between modes gives 10% of it, or 0.26 W/(m K), which is left out of the shares of the heat above. Our own correction for the longest sound waves, which phono3py's mesh samples poorly, gives 8% of the conductivity. In grains of 100 nm, whose walls scatter every phonon, it is 2.16 W/(m K), or 82% as much. That includes 0.26 W/(m K) of tunnelling, which was calculated again with the walls' scattering added to the modes' widths. Of the heat in those grains, tunnelling aside, half is carried below 88 cm⁻¹ and nine tenths below 179, and the lowest three branches carry 13%. With tunnelling, the conductivity within such a grain is 2.32 W/(m K) along a, 1.87 along b and 2.25 along c. Tunnelling isn't calculated again for the mean values without four-phonon scattering and with one isotope of each element, but is held at 0.26 W/(m K).", "By the fitted force constants, the lowest optical mode at Γ is 32 cm⁻¹, moving the atoms mostly along a, with 99% of its kinetic energy on Ag; and the lowest mode of the waves that double the cell, at q = (0, 0, 1/2), is 12 cm⁻¹, moving the atoms mostly along a, with 58% of its kinetic energy on S (37% on S2 and 21% on S1) and 33% on Cr. Under 40 cm⁻¹ the fit can be off by tens of cm⁻¹, and can hide a weak instability. A mode can be low because its atoms are heavy, so these shares needn't show which atom is held most loosely.", "At 600 K its phonons are strongly damped. Heat then also shifts their frequencies, which is left out, and can change the value by a third or more.", "In its harmonic spectrum, by frozen waves, a mode at Γ or on the zone's boundary is too soft, beside the calculation's noise, to be sure of its frequency or that it's real.", "The remaining notes are on the crystal's structure and ground state.", "The magnetic order is undecided, since the lowest states are too close to rank with confidence.", "The ground state's bands, in r²SCAN, touch or overlap only slightly, and that functional can close a real gap."]}, "run_times": {"this_property": ["Drawing of randomly displaced supercells: 2 s on 4 vCPUs (Intel Xeon).", "r²SCAN single point, 68 runs (spin-polarised): from 55 s (66 atoms, 18 k-points) to 5.5 min (110 atoms, 36 k-points) on 16 vCPUs, summing to 2.3 h.", "phono3py and FourPhonon, phonon Boltzmann transport with three-phonon scattering and randomly sampled four-phonon processes, after a fit of force constants to given forces (11 atoms, 630 three-phonon q-points): 5.3 min on 16 vCPUs (AMD EPYC).", "Together these used 39 vCPU-hours."]}}